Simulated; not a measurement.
{"formula": "AlN", "space_group": "P4_2/mnm", "property": "point defect", "of": {"defect": "S on N's site"}, "method": {"name": "r²SCAN supercell at one k-point, searched from several starting structures in PBEsol, corrected for its size, and set against HSE06's band edges", "program": "VASP 6.6.1, with our DFT code for the band edges and the permittivity, and pydefect 0.10.1 for the correction"}, "notes": ["Charges from +1 to −1 were calculated, in a supercell of 64 atoms whose images lie 9.7 Å apart. There, at one mean-value k-point, away from Γ, VASP relaxed eleven defect structures with PBEsol, and then, with r²SCAN, the best at each charge that the defect held. A relaxation stops, often at its first step in the second functional, once it is predicted to gain under 4 meV more in the first or 8 meV in the second, and that gain is counted. One that runs out of steps may have up to 50 meV left. The size correction (after Kumagai and Oba) uses a static permittivity of 6.9 to 8.3 by axis.", "The remaining notes are on the crystal's structure and ground state.", "The gap in r²SCAN is typically 20 to 30% too narrow, by our tests."], "caution": "Some of these results are doubtful; see the notes after them.", "values": {"host_band_gap_eV": 5.2, "stable_charges": [1, 0], "further_charges_may_be_stable": true, "transition_levels": [{"charges": "+1/0", "above_valence_band_eV": null, "below_conduction_band_eV": null}], "formation_energy_with_fermi_level_at_valence_band_top_eV": {"+1": -1.45, "0": null, "-1": 8.96}, "formation_energy_with_fermi_level_in_mid_gap_eV": 1.15, "growth_for_these_energies": {"favours_the_defect": "most", "chemical_potentials_from_elements_at_0_K_eV": {"S": -2.07, "N": -3.2}, "in_equilibrium_with": ["elemental Al", "solid Al₂S₃ from the Materials Project"]}}, "structure": {"cell": {"a": 5.286, "c": 3.1}, "sites": [["Al", "4f", 0.1768, 0.1768, 0], ["N", "4g", 0.1848, 0.8152, 0]], "relaxed_in": "r²SCAN", "starting_structure": "a calculated one from the Open Quantum Materials Database"}, "ground_state": {"method": "r²SCAN", "program": "our DFT code", "energy_above_hull_meV_per_atom": 33, "magnetic_order": "none"}, "notes_on_the_results": {"notes": ["Aligned by the mean electrostatic potential, HSE06's valence-band top lies 0.66 eV below r²SCAN's, and its conduction-band bottom 0.04 eV above r²SCAN's, whose gap is 4.51 eV with the supercell's settings. Unless it is said below, a deep level stays put while those edges move, so its depth changes by that edge's shift.", "The level (+1/0) isn't settled: at a charge of 0, the search for a trapped electron found only one that has at most a quarter of its orbital on any one atom, and whose depth this method can't give. Such a carrier can still be a small polaron that one atom shares with its neighbours. By r²SCAN or r²SCAN+rVV10, with the self-interaction taken out, most that we examined had over two thirds of their orbital on seven atoms. It isn't known whether the defect can turn negative.", "At a charge of +1, it has 4 Al at 2.16 to 2.26 Å, where N had 4 Al at 1.86 to 1.91 Å.", "At a charge of −1 it or the atoms near it can rearrange, but the best such structure that was found misses being stable by 0.08 eV where it comes nearest: it has 4 Al at 2.16 to 2.51 Å, where N had 4 Al at 1.86 to 1.91 Å, and one Al atom has moved 0.8 Å away from the defect's site.", "These further numbers aren't settled. A state at a charge of 0 isn't counted, since a carrier might trap itself more deeply. If it is counted, then by r²SCAN's own states, at +1, 0 and −1, (+1/0) lies 0.05 eV below the conduction-band bottom. At a charge of 0 the search for a trapped electron found one that is bound by 0.45 eV, but only 19% of it lies on its leading atom. The distortion that traps the electron costs 1.55 eV, so that its light would peak at 3.21 eV.", "These numbers aren't settled, and are only for information. With the Fermi level at the valence-band top, the formation energy came out at 3.68 eV or less at a charge of 0. A bound isn't a run's energy, but that of the next charge with a weakly bound carrier added.", "N₂ is taken as no richer than at 1000 K and 1 bar, and all else is at 0 K. With the Fermi level less than 1.45 eV above the valence-band top its energy is below zero, so it would form until it had pushed the Fermi level back. The supercell's shape and volume were held, and the strain around this S reaches its images, so the formation energies may be too high or too low.", "Only the nearest neighbours are listed, so longer bonds may be left out. HSE06 often makes so wide a gap too narrow, by a few tenths of an eV or, in the widest, by over 2 eV, so levels may lie further from one edge or both than is given, and one just inside the true gap may be missed. The edges' error also passes into the formation energies of charged states, and of those with a shallow or localised carrier.", "The remaining notes are on the crystal's structure and ground state.", "The crystal lies 33 meV per atom above another structure of this formula, a measured one (COD 9008860) in space group P6_3mc."], "on_the_method": {"known_error": "Twenty donors' levels were 0.15 eV from measured ones on average, but the seven deeper than 0.1 eV were 0.4 off and the worst 1.4; formation energies were 0.5 eV off for Schottky and Frenkel pairs, nearly all in halides, and a like calculation of neutral oxygen vacancies was 0.8 eV off."}}, "run_times": {"this_property": ["Our DFT code, r²SCAN single point (8 atoms, 90 k-points): 4 s on 4 vCPUs (AMD EPYC).", "Our DFT code, HSE06 single point with band energies (8 atoms, 54 k-points, bands at 1 k-point): 7 s on 16 vCPUs (AMD EPYC).", "Our DFT code, r²SCAN single point with band energies (8 atoms, 250 k-points, bands at 4 k-points): 5 s on 4 vCPUs (AMD EPYC).", "Our DFT code, r²SCAN DFPT Γ-point phonons, permittivity and Born charges with their ground state (8 atoms, 90 k-points, further k-points of its own for the field's response): 16 s on 4 vCPUs (AMD EPYC).", "pydefect, finite-size charge corrections, 13 runs: 2 to 3 s each on 4 vCPUs (AMD EPYC), summing to 29 s.", "Its runs, timed or not, include those on the perfect crystal, and any on an element, but not those behind its hull of competing phases."]}}